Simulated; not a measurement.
{"material": "amorphous Ga₈₅Si₁₅ oxide", "family": "amorphous oxide semiconductors", "design": {"base": "Ga", "second": "Si", "second_percent": 15, "third": null, "third_percent": 0, "fourth": null, "fourth_percent": 0}, "nominal_atomic_percent": {"Ga": 33.01, "O": 61.17, "Si": 5.83}, "method": "One cell of this glass, which learned potentials quenched from the melt and DFT then relaxed. One cell's values scatter about the glass's. Springs kept the hot anions from pairing. So fast a quench leaves more disorder than a real glass has, and the composition may really crystallise or unmix. VASP then calculated the cells in r²SCAN+rVV10 at one k-point, without spin. A cell counts as relaxed if no force is over 0.15 eV/Å. A learned potential proposes how the ions follow a strain or a field, and directions in which it slides are pinned. That can leave one cell's modulus a fifth too high. The moduli are Voigt's averages, an upper bound. Neighbours are counted within 1.32 times the cation's usual distance to its three nearest anions, and their means are over the cations. The mean bond length averages each kind of bond's median. The formation energy is from the elements' crystals and molecules, whose runs had their own cutoff and k-meshes, with no correction. The electrons' responses are plain r²SCAN's. The spectrum is of independent electrons on a finer mesh, with the empty bands raised by HSE06's shift. Tauc's line is fitted where α is 30,000 to 200,000 per cm, and no gap is given where it ends well below the cells' lowest transitions. The index is at 633 nm, from ε∞ in a finite field, with that spectrum's dispersion.", "check_against_measurements": {"summary": "Against measurements on dense films and bulk glasses of oxides and oxynitrides, this method's mean error, and its root-mean-square error in a change, were: density 1% low and 5% (45 cases); Young's modulus 18% low and 21% (29 cases); index 1% high and 3% (34 cases); dielectric constant κ 3% low and 37% (76 cases); Tauc gap 13% low and 23% (31 cases, and 1 with no value). Over amorphous materials of all sorts, they were 1% high and 2% for 50 bond lengths, and 1% high and 13% for 53 coordination numbers. No formation energy or thermal conductivity was compared.", "properties": {"density": {"bar": "met", "least_change_taken_as_resolved": "12%"}, "Young's modulus": {"bar": "missed, with an error in a change of 21% (23% among films), against a bar of 11% and 64% for predicting no change", "least_change_taken_as_resolved": "26%"}, "refractive index": {"bar": "missed, with an error in a change of 4.1% among films, against a bar of 3.5% and 19% for predicting no change", "least_change_taken_as_resolved": "7%"}, "dielectric constant κ": {"bar": "missed, with an error in a change of 37% (45% among films), against a bar of 15% and 90% for predicting no change", "least_change_taken_as_resolved": "57%"}, "mean bond length": {"bar": "missed, with an error in a change of 2.7% among films, against a bar of 2% and 22% for predicting no change", "least_change_taken_as_resolved": "4%"}, "mean coordination number": {"bar": "missed, with an error in a change of 13% (15% among films), against a bar of 10% and 69% for predicting no change", "least_change_taken_as_resolved": "17%"}}}, "atoms_in_the_cell": {"Ga": 34, "O": 63, "Si": 6}, "density_g_per_cm3": 4.849, "youngs_modulus_gpa": 105.043, "mean_coordination": 4.525, "mean_bond_length_angstrom": 1.864, "formation_energy_ev_per_atom": -2.152, "bulk_modulus_gpa": 104.078, "shear_modulus_gpa": 39.437, "failures": [], "structure_from_the_learned_potential": {"cubic_cell_side_angstrom": 10.703, "positions_angstrom": {"Ga": [[0.921, 7.741, 1.28], [3.156, 3.304, 10.478], [9.518, 1.151, 8.323], [5.952, 4.115, 9.07], [3.025, 9.029, 8.142], [6.081, 6.259, 0.931], [6.917, 0.806, 9.615], [10.148, 2.419, 0.521], [4.493, 0.608, 1.358], [9.558, 10.337, 0.477], [1.686, 6.011, 3.785], [7.369, 0.453, 2.093], [6.66, 2.492, 4.044], [1.479, 6.273, 6.508], [8.574, 4.841, 2.249], [9.336, 0.97, 5.024], [2.777, 5.816, 9.249], [10.49, 9.547, 3.528], [1.473, 1.486, 2.886], [4.669, 5.116, 6.687], [3.965, 2.331, 5.898], [5.698, 3.652, 1.623], [1.205, 3.222, 5.422], [10.52, 4.075, 8.099], [2.076, 0.313, 10.643], [6.683, 2.048, 7.018], [1.861, 1.263, 7.935], [1.027, 4.649, 1.517], [0.081, 9.3, 6.801], [6.215, 7.503, 5.03], [7.533, 6.767, 7.821], [5.367, 10.424, 4.607], [4.269, 4.738, 3.785], [9.313, 6.853, 5.013]], "O": [[8.833, 1.24, 1.207], [8.023, 9.398, 1.6], [7.842, 6.585, 1.708], [10.015, 2.799, 4.978], [5.176, 5.369, 2.239], [8.444, 1.363, 6.782], [6.243, 0.657, 0.557], [0.923, 5.033, 5.208], [8.612, 0.041, 9.515], [10.465, 8.448, 8.387], [0.15, 6.997, 10.544], [6.504, 4.646, 0.106], [9.005, 5.148, 4.16], [9.765, 9.86, 5.331], [1.955, 4.758, 10.607], [2.739, 7.811, 1.425], [2.454, 1.888, 9.639], [9.928, 2.777, 9.276], [6.108, 5.605, 7.928], [2.596, 4.771, 2.846], [9.328, 4.612, 6.798], [10.583, 0.69, 3.441], [5.57, 0.237, 2.854], [9.849, 4.276, 1.1], [1.037, 2.765, 1.58], [2.63, 7.016, 4.978], [4.66, 8.726, 7.583], [7.796, 0.989, 3.888], [0.039, 7.385, 5.959], [1.457, 8.97, 3.854], [5.182, 6.0, 5.09], [0.22, 0.477, 7.359], [3.23, 0.998, 6.816], [0.665, 5.821, 8.302], [2.021, 10.234, 8.95], [0.264, 0.708, 10.633], [5.203, 3.284, 7.198], [2.627, 0.572, 1.752], [6.359, 9.312, 5.782], [4.44, 2.526, 0.832], [5.042, 3.06, 3.403], [3.537, 4.094, 5.458], [6.146, 0.247, 7.986], [5.599, 1.406, 5.424], [5.271, 7.712, 0.334], [3.867, 9.905, 0.121], [10.655, 9.257, 1.594], [0.503, 6.291, 2.424], [6.974, 2.54, 8.897], [6.53, 8.122, 3.356], [7.392, 3.446, 2.461], [7.743, 6.911, 5.939], [2.001, 8.957, 6.524], [3.955, 9.311, 4.643], [3.033, 7.667, 9.573], [7.193, 8.509, 8.191], [2.202, 2.085, 4.449], [4.141, 4.504, 9.463], [9.202, 7.986, 3.511], [7.417, 3.424, 5.452], [8.882, 6.285, 8.918], [1.188, 3.079, 7.278], [3.086, 5.975, 7.418]], "Si": [[3.767, 8.276, 0.276], [6.102, 9.398, 7.45], [7.892, 8.053, 2.518], [2.551, 8.673, 4.962], [10.317, 7.002, 9.051], [8.938, 3.978, 5.384]]}}, "structure_relaxed_by_dft": {"cubic_cell_side_angstrom": 10.67, "positions_angstrom": {"Ga": [[0.945, 7.742, 1.303], [3.109, 3.292, 10.464], [9.497, 1.144, 8.303], [5.922, 4.102, 9.039], [3.063, 8.997, 8.1], [6.066, 6.237, 0.916], [6.889, 0.811, 9.578], [10.122, 2.405, 0.512], [4.467, 0.607, 1.347], [9.518, 10.288, 0.451], [1.639, 5.983, 3.784], [7.346, 0.456, 2.081], [6.64, 2.483, 4.037], [1.472, 6.27, 6.497], [8.542, 4.828, 2.251], [9.314, 0.969, 5.028], [2.759, 5.804, 9.229], [10.467, 9.528, 3.523], [1.477, 1.475, 2.874], [4.636, 5.101, 6.671], [3.932, 2.309, 5.841], [5.665, 3.635, 1.623], [1.233, 3.226, 5.416], [10.486, 4.079, 8.086], [2.061, 0.285, 10.594], [6.652, 2.042, 6.988], [1.869, 1.249, 7.903], [1.007, 4.643, 1.51], [0.091, 9.274, 6.779], [6.154, 7.504, 5.016], [7.523, 6.739, 7.808], [5.386, 10.383, 4.592], [4.229, 4.747, 3.775], [9.27, 6.85, 5.001]], "O": [[8.814, 1.234, 1.2], [7.997, 9.364, 1.564], [7.821, 6.561, 1.704], [9.994, 2.803, 4.986], [5.125, 5.365, 2.214], [8.414, 1.35, 6.761], [6.215, 0.684, 0.552], [0.874, 5.028, 5.207], [8.572, 0.019, 9.47], [10.407, 8.434, 8.37], [0.19, 6.995, 10.524], [6.491, 4.616, 0.107], [8.97, 5.138, 4.146], [9.731, 9.819, 5.313], [1.903, 4.747, 10.555], [2.771, 7.778, 1.436], [2.464, 1.862, 9.6], [9.886, 2.781, 9.252], [6.075, 5.603, 7.912], [2.549, 4.736, 2.834], [9.279, 4.629, 6.796], [10.551, 0.709, 3.445], [5.539, 0.241, 2.844], [9.815, 4.255, 1.1], [1.065, 2.745, 1.549], [2.623, 6.973, 4.956], [4.692, 8.643, 7.526], [7.773, 0.964, 3.885], [0.038, 7.383, 5.943], [1.492, 8.964, 3.823], [5.163, 5.964, 5.062], [0.223, 0.487, 7.301], [3.244, 0.952, 6.786], [0.664, 5.825, 8.284], [2.005, 10.172, 8.899], [0.252, 0.7, 10.546], [5.157, 3.276, 7.168], [2.603, 0.521, 1.752], [6.402, 9.307, 5.77], [4.387, 2.514, 0.862], [5.006, 3.064, 3.423], [3.458, 4.086, 5.448], [6.104, 0.247, 7.959], [5.586, 1.4, 5.406], [5.296, 7.718, 0.324], [3.866, 9.88, 0.092], [10.639, 9.259, 1.59], [0.469, 6.291, 2.42], [6.961, 2.544, 8.856], [6.5, 8.112, 3.334], [7.363, 3.423, 2.462], [7.694, 6.891, 5.922], [2.019, 8.923, 6.489], [4.032, 9.176, 4.634], [3.044, 7.649, 9.547], [7.214, 8.494, 8.193], [2.218, 2.048, 4.45], [4.119, 4.492, 9.46], [9.172, 7.975, 3.493], [7.389, 3.421, 5.452], [8.853, 6.254, 8.942], [1.202, 3.08, 7.278], [3.081, 5.981, 7.401]], "Si": [[3.781, 8.254, 0.271], [6.121, 9.365, 7.431], [7.866, 8.033, 2.499], [2.577, 8.627, 4.934], [10.285, 6.991, 9.047], [8.911, 3.982, 5.379]]}}, "run_times": ["melt and quench on the learned potential PET-MAD-S 1.6 (with VASP's single points, to correct its pressure), 6 runs (103 atoms): 2,880 to 6,030 s each on 16 vCPUs (AMD EPYC).", "r²SCAN+rVV10 relaxation in VASP, 6 runs (103 atoms): 545 to 1,643 s each on 16 vCPUs (AMD EPYC, Intel Xeon).", "r²SCAN response to a field in VASP, 4 runs (103 atoms): 1,104 to 2,531 s each on 16 vCPUs (AMD EPYC, Intel Xeon).", "r²SCAN+rVV10 force constants in VASP, 4 runs (103 atoms): 1,294 to 1,974 s each on 16 vCPUs (AMD EPYC, Intel Xeon).", "r²SCAN+rVV10 elastic constants in VASP, 5 runs (103 atoms): 1,675 to 3,110 s each on 16 vCPUs (AMD EPYC, Intel Xeon).", "HSE06 levels in VASP, 4 runs (103 atoms): 239 to 501 s each on 16 vCPUs (AMD EPYC, Intel Xeon).", "r²SCAN optical spectrum in VASP, 4 runs (103 atoms): 1,172 to 3,332 s each on 16 vCPUs (AMD EPYC, Intel Xeon).", "r²SCAN+rVV10 elastic constants in VASP, with no result: 2,292 s on 16 vCPUs (Intel Xeon)."]}